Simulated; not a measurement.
{"formula": "RbAg(NO3)2", "space_group": "P2_1/c", "property": "lattice thermal conductivity", "of": {"temperature_K": 600}, "method": {"name": "the phonons' Boltzmann equation with three-phonon, four-phonon and isotope scattering, and wave-like tunnelling between branches, on forces from r²SCAN", "program": "The DFT code, phono3py 4.13 and FourPhonon 1.3, with our own scripts for the force constants", "known_error": "In our tests near 300 K, some in PBEsol, crystals that were too anharmonic for this method or had imaginary modes came out at 0.3 to 4 times the measured value."}, "notes": ["Wavevectors q are in the reciprocal axes of the conventional cell.", "The remaining notes are on the crystal's structure and ground state.", "r²SCAN puts Cu's and Ag's filled d levels too high, so such a compound's gap is typically 0.8 to 1.5 eV too narrow, and can close."], "caution": "Some of these results are doubtful; see the notes after them.", "values": {"conductivity_W_per_m_K": null}, "structure": {"cell": {"a": 8.239, "b": 5.036, "c": 14.102, "beta": 95.58}, "sites": [["Rb", "4e", 0.2358, 0.0475, 0.4385], ["Ag", "4e", 0.3032, 0.5739, 0.2225], ["N", "4e", 0.0639, 0.1318, 0.1687], ["N", "4e", 0.4385, 0.0354, 0.1047], ["O", "4e", 0.0693, 0.519, 0.3516], ["O", "4e", 0.0889, 0.1439, 0.6317], ["O", "4e", 0.1733, 0.0305, 0.225], ["O", "4e", 0.3311, 0.5424, 0.5432], ["O", "4e", 0.4763, 0.225, 0.6124], ["O", "4e", 0.489, 0.132, 0.8382]], "relaxed_in": "r²SCAN", "starting_structure": "a measured one from the Crystallography Open Database"}, "ground_state": {"method": "r²SCAN", "program": "dft", "energy_above_hull_meV_per_atom": 0, "magnetic_order": "none"}, "notes_on_the_results": {"notes": ["The conductivity isn't settled, since at 600 K the calculated widths of its phonons are on average 67.6% of their frequencies, counting none as over 100%, and we trust this perturbation theory only up to 8%. Without four-phonon scattering, whose calculated rates are unsure once they are so high, the mean width would be 16.2%. The fitted force constants give no imaginary phonon.", "The solution itself came to 0.98 W/(m K), as a mean over directions. That and the figures below may be far off, and count as no values. In our tests, crystals that were too anharmonic mostly came out at 0.4 to 0.9 times their measured conductivities, but CuI at 4 times. The force constants were fitted to the forces in 70 randomly displaced supercells, with Born charges found by perturbation theory with r²SCAN.", "By direction, the solution came to 0.98 W/(m K) along a, 1.18 along b and 0.68 along c, and its principal values are 0.30, 1.18 and 1.47. The lowest lies 35° from c.", "The heat capacity is 2.41 MJ/(m³ K). In displacements as large as classical thermal motion's, the cubic forces are 20% of the harmonic ones. The strongest bonds set that figure, which says little of a loosely held atom. Over all the modes, most of which carry little heat, the phonons' widths are on average 67.6% of their frequencies, and would be 16.2% without four-phonon scattering. Four-phonon collisions make 64% of the scattering of those that carry the heat.", "Half of the heat is carried by phonons below 24 cm⁻¹, and nine tenths below 70, in a spectrum that reaches 1483 and whose widest gap runs from 216 to 704. Half is carried by free paths of over 1.2 nm, in modes that hold 0.34% of the heat capacity. Half is carried by phonons that are faster than 1.5 km/s, and half by those that live longer than 0.70 ps. These medians follow whichever modes still carry the heat, so more scattering can raise them. Those figures are of the mean over directions. In the worst one, half of the heat is carried by modes that hold 0.22% of the heat capacity, and the carriers' velocities have a median component that way of 0.93 km/s, and their lifetimes a median of 0.70 ps. In the best, those are 0.13%, 1.3 km/s and 0.80 ps.", "By frequency, in steps of 20 cm⁻¹ from zero, the shares of the heat are 31, 50, 8, 3, 2, 1, 1, 0 and 0%, with 5% above 180. By branch, counted from the lowest at each wavevector, the first 6 carry 22, 32, 12, 10, 7 and 1%, and the other 114 together 17%.", "These are the 8 modes with the largest shares of the heat on this mesh of 105 wavevectors, each with its number of equivalent wavevectors, its frequency, speed and lifetime, and their joint share: branch 3 at q = (1/5, 0, 0), ×2, 27 cm⁻¹, 3.1 km/s, 0.99 ps, 6.8%; branch 2 at q = (0, 0, 1/3), ×2, 14 cm⁻¹, 1.8 km/s, 2.6 ps, 6.1%; branch 4 at q = (0, 0, 1/3), ×2, 24 cm⁻¹, 3.0 km/s, 0.70 ps, 4.6%; branch 2 at q = (1/5, 1/7, 0), ×4, 20 cm⁻¹, 1.6 km/s, 1.2 ps, 4.5%; branch 1 at q = (0, 1/7, 0), ×2, 16 cm⁻¹, 1.6 km/s, 1.8 ps, 4.4%; branch 2 at q = (0, 1/7, 1/3), ×4, 21 cm⁻¹, 1.6 km/s, 1.2 ps, 4.2%; branch 2 at q = (0, 1/7, 0), ×2, 18 cm⁻¹, 1.8 km/s, 1.3 ps, 3.6%; branch 2 at q = (1/5, 0, 0), ×2, 15 cm⁻¹, 1.8 km/s, 1.4 ps, 3.2%. The modes nearest Γ also stand for the longer waves that the mesh misses, so their shares, and those of the lowest frequencies, depend on the mesh. The four-phonon rates are sampled at random, so the lifetime and share of a mode that is scattered mostly that way can be far off.", "It would be 11% higher without four-phonon scattering, the same with one isotope of each element, and the same by relaxation times, which treat every collision as resisting the flow. Tunnelling between modes gives 97% of it, or 0.95 W/(m K), which is left out of the shares of the heat above. In grains of 100 nm, whose walls scatter every phonon, it is 0.98 W/(m K), or 100% as much. That includes 0.95 W/(m K) of tunnelling, which was calculated again with the walls' scattering added to the modes' widths. Of the heat in those grains, tunnelling aside, half is carried below 25 cm⁻¹ and nine tenths below 71, and the lowest three branches carry 65%. With tunnelling, the conductivity within such a grain is 0.98 W/(m K) along a, 1.18 along b and 0.68 along c. Tunnelling isn't calculated again for the mean values without four-phonon scattering and with one isotope of each element, but is held at 0.95 W/(m K).", "By the fitted force constants, the lowest optical mode at Γ is 33 cm⁻¹, moving the atoms mostly along a, with 69% of its kinetic energy on Ag, 16% on O and 11% on Rb; and the lowest mode of the waves that double the cell, at q = (0, 0, 1/2), is 17 cm⁻¹, moving the atoms mostly along a, with 37% of its kinetic energy on Ag, 29% on O and 26% on Rb. Under 40 cm⁻¹ the fit can be off by tens of cm⁻¹, and can hide a weak instability. A mode can be low because its atoms are heavy, so these shares needn't show which atom is held most loosely.", "At 600 K its phonons are strongly damped. Heat then also shifts their frequencies, which is left out, and can change the value by a third or more. The widths and the four-phonon share may be too high, and the conductivity too low, since the crystal has stiff bonds, with phonons up to 1483 cm⁻¹, and where such bonds swing, as in a molecular ion, this method can overstate four-phonon scattering.", "A separate calculation of its harmonic spectrum, by frozen waves, found no imaginary mode at its own wavevectors."]}, "run_times": {"this_property": ["Drawing of randomly displaced supercells: 4 s on 4 vCPUs (AMD EPYC).", "r²SCAN single point, 74 runs: from 6 s (120 atoms, 2 k-points) to 63 s (200 atoms, 2 k-points) on 16 vCPUs, summing to 27 min.", "r²SCAN DFPT permittivity and Born charges with their ground state (40 atoms, 30 k-points, further k-points of its own for the field's response): 23 s on 16 vCPUs (AMD EPYC).", "phono3py and FourPhonon, phonon Boltzmann transport with three-phonon scattering and randomly sampled four-phonon processes, after a fit of force constants to given forces (40 atoms, 105 three-phonon q-points): 23 min on 16 vCPUs (AMD EPYC).", "Together these used 13 vCPU-hours."]}}